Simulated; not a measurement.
{"material": "P6₃/mcm Hf₅Ge₃(10-10) on P-6m2 TaN(10-11)", "family": "joints between two conductors", "design": {"substrate": "TaN P-6m2", "film": "Hf5Ge3", "fit": 1}, "method": "One abrupt interface between two stoichiometric slabs in vacuum, at 0 K, with the film strained to the substrate. Each crystal was relaxed beforehand in r²SCAN+rVV10 in VASP. The learned potential PET-MAD ranked its faces and endings, and with D3 chose the arrangement, and but for a ferromagnet set the film's thinning and inner displacements and each slab's far face, which DFT holds as they are. r²SCAN+rVV10 in our DFT code (PAW, 480 eV, dipole correction) relaxed up to 6 Å on each side of the interface, and the same atoms of each slab alone, for up to three pairs of endings. The values are those of the pair with the highest work of separation less what its two cuts cost in the potential.", "check_against_measurements": {"summary": "The works were compared with published values for 30 pairs. The 6 pairs of solid elements, whose values rest on estimated surface energies, were 0.27 J/m² off (root mean square), but the 24 of a metal on a carbide, nitride or boride, mostly measured as liquid drops and then raised by 28% (the median by which the solid metals' calculated surface energies exceed their liquids' measured surface tensions), were 1.3 J/m² too high on average, and their differences hardly beat predicting none (1.15 against 1.26 J/m²). The work functions of 41 faces, nearly all of elements, were 0.31 eV off, and 0.11 eV too low on average. Works between other compounds, and the distance, are unchecked. About a fifth of the library was added after this comparison: most of its magnets, ordered alloys and semimetals, every crystal of over 24 atoms, and those with Pr, Nd or a noble gas.", "properties": {"work of separation": {"bar": "missed, with an error in a change of 1.18 J/m², against a bar of 0.45 and 1.44 for predicting no change", "least_change_taken_as_resolved": "1.45 J/m²"}, "contact potential": {"bar": "missed, with an error in a change of 0.41 eV, against a bar of 0.30 and 0.82 for predicting no change", "least_change_taken_as_resolved": "0.45 eV"}}}, "known_limit": "Where a line on other endings gives only their values, their warnings weren't printed. Such an ending may have a field, charge in its bands, next to no gap or rearranged atoms, as about half of those in a test of junctions did.", "warnings": ["Nothing tests whether the two crystals would react, or whether this interface could be grown. Other faces, endings or oxygen contents can give very different values."], "substrate": {"formula": "TaN", "space_group": "P-6m2", "lattice_lengths_A": [2.931, 2.931, 2.881], "face": "(10-11)", "cells_in_the_ending": 1, "outer_planes_before_relaxing": "Ta, N at 0.3 Å, Ta at 1.9 Å, N at 2.2 Å", "bare_work_function_eV": 4.29}, "film": {"formula": "Hf5Ge3", "space_group": "P6_3/mcm", "lattice_lengths_A": [7.929, 7.929, 5.502], "face": "(10-10)", "cells_in_the_ending": 1, "outer_planes_before_relaxing": "Hf₂, Hf₂ at 0.6 Å, Ge₂ at 0.9 Å, Ge₂ at 2.5 Å", "bare_work_function_eV": 3.8}, "fit": "2 cells of Hf₅Ge₃(10-10) on 8 of TaN(10-11), with [1-210] along [11-2-3], in 90.0 Å² and 176 atoms; the film is strained by +3.7% and −0.5% in the plane and −1.3% along its normal", "values": {"work_of_separation_J_per_m2": 3.75, "shortest_distance_across_A": 2.32, "contact_potential_eV": -0.49}, "standard_errors": {"work_of_separation_J_per_m2": 0.05, "contact_potential_eV": 0.35, "shortest_distance_across_A": 0.01}, "definitions": {"work_of_separation_J_per_m2": "The energy to part the interface into two relaxed slabs, with the film still strained.", "shortest_distance_across_A": "The shortest distance between an atom of the substrate and one of the film.", "contact_potential_eV": "The film's work function less the substrate's, on the bare faces that join.", "standard_errors": "Rough allowances for tied endings, a field in a slab or charge in r²SCAN's bands. They aren't statistical, and leave out the method's own error."}, "search": ["the learned potential PET-MAD, with D3's dispersion, relaxed 30 placings of 3 pairs of endings, and has a work of separation of 3.95 J/m² for this one", "TaN ends, before relaxing and in one cell of its face, in Ta, N at 0.3 Å, Ta at 1.9 Å, N at 2.2 Å", "Hf₅Ge₃ ends, before relaxing and in one cell of its face, in Hf₂, Hf₂ at 0.6 Å, Ge₂ at 0.9 Å, Ge₂ at 2.5 Å"], "other_endings": ["in the same DFT with Hf₅Ge₃ ending in Ge₂, Hf₂ at 0.4 Å, Hf₂ at 0.9 Å, Hf₂Ge₂ at 2.7 Å, which ranks 0.05 J/m² behind: contact potential +0.20 eV and work of separation 3.66 J/m²", "in the same DFT with Hf₅Ge₃ ending in Hf₂Ge₂, Hf₂ at 1.7 Å, Hf₂ at 2.3 Å, Ge₂ at 2.7 Å, which ranks 0.29 J/m² behind: contact potential −0.50 eV and work of separation 3.46 J/m²", "another pair of endings ties with the first, in this ranking or in the potential's alone, so its values could have come first"], "bonding": "shortest distance across 2.32 Å (Hf–N, the film's atom first); contacts within 1.17 times their covalent radii and 0.7 Å of both atoms' shortest: Hf–N 4.4 per nm² at 2.32–2.52 Å, Hf–Ta 15.6 per nm² at 2.60–3.38 Å, Ge–Ta 4.4 per nm² at 2.87–2.97 Å", "structure": {"cell_A": [[-2.93, 7.678, 0.0], [-10.257, -3.839, 0.0], [0.0, 0.0, 40.32]], "symbols": "N Ta N Ta N Ta N Ta N Ta N Ta N Ta N Ta N Ta N Ta N Ta N Ta N Ta N Ta N Ta N Ta N Ta N Ta N Ta N Ta N Ta N Ta N Ta N Ta N Ta N Ta N Ta N Ta N Ta N Ta N Ta N Ta N Ta N Ta N Ta N Ta N Ta N Ta N Ta N Ta N Ta N Ta N Ta N Ta N Ta N Ta N Ta N Ta N Ta N Ta N Ta N Ta N Ta N Ta N Ta N Ta Hf Hf Ge Ge Hf Hf Hf Hf Ge Ge Ge Ge Hf Hf Hf Hf Hf Hf Ge Ge Hf Hf Hf Hf Ge Ge Ge Ge Hf Hf Hf Hf Hf Hf Ge Ge Hf Hf Hf Hf Ge Ge Ge Ge Hf Hf Hf Hf Hf Hf Ge Ge Hf Hf Hf Hf Ge Ge Ge Ge Hf Hf Hf Hf", "substrate_atoms": 112, "positions_from_the_learned_potential_A": [[-4.4, -0.85, 7.39], [-8.79, 5.33, 7.64], [-7.33, 4.75, 9.21], [-4.39, -0.73, 9.51], [-5.86, -1.25, 11.13], [-7.33, 4.8, 11.42], [-8.79, 4.29, 13.0], [-5.86, -1.19, 13.32], [-7.34, 5.99, 14.89], [-8.8, 4.34, 15.23], [-5.87, 0.02, 16.83], [-4.43, -1.59, 17.12], [-5.94, -2.06, 18.77], [-10.28, 3.77, 19.14], [-5.86, 2.99, 7.39], [-7.32, 1.49, 7.64], [-5.86, 0.91, 9.21], [-5.86, 3.11, 9.51], [-7.33, 2.59, 11.13], [-5.86, 0.96, 11.42], [-7.33, 0.45, 13.0], [-7.33, 2.65, 13.32], [-5.86, 2.15, 14.9], [-7.32, 0.5, 15.23], [-7.33, 3.86, 16.77], [-5.85, 2.21, 17.17], [-7.33, 1.77, 18.65], [-8.72, -0.06, 18.94], [-4.4, 6.83, 7.39], [-5.86, 5.33, 7.64], [-4.4, 4.75, 9.21], [-4.39, 6.95, 9.51], [-5.86, 6.43, 11.13], [-4.39, 4.8, 11.42], [-5.86, 4.29, 13.0], [-5.86, 6.48, 13.32], [-4.4, 5.98, 14.89], [-5.86, 4.35, 15.22], [-2.95, 0.02, 16.76], [-4.41, 6.04, 17.12], [-5.92, 5.64, 18.61], [-7.38, 4.0, 18.91], [-2.93, 2.99, 7.39], [-4.39, 1.49, 7.64], [-2.93, 0.91, 9.21], [-2.93, 3.11, 9.51], [-4.4, 2.59, 11.13], [-2.93, 0.96, 11.42], [-4.4, 0.45, 13.0], [-4.4, 2.65, 13.32], [-2.94, 2.15, 14.89], [-4.4, 0.52, 15.22], [-4.4, 3.86, 16.8], [-2.94, 2.21, 17.14], [-4.37, 1.82, 18.77], [-5.85, 0.12, 19.15], [-11.72, 2.99, 7.39], [-2.93, 5.33, 7.64], [-11.72, 0.91, 9.21], [-11.72, 3.11, 9.51], [-2.93, 6.43, 11.13], [-11.72, 0.96, 11.42], [-2.93, 4.29, 13.0], [-2.93, 6.48, 13.32], [-11.72, 2.13, 14.91], [-2.93, 4.34, 15.23], [-2.92, 7.65, 16.76], [-11.7, 2.15, 17.17], [-2.88, 5.53, 18.75], [-4.47, 4.02, 19.06], [-10.26, -0.85, 7.39], [-1.46, 1.49, 7.64], [-10.26, -2.93, 9.21], [-10.26, -0.73, 9.51], [-1.47, 2.59, 11.13], [-10.26, -2.88, 11.42], [-1.47, 0.45, 13.0], [-1.47, 2.65, 13.32], [-10.25, -1.71, 14.89], [-1.47, 0.5, 15.21], [-11.72, -0.01, 16.8], [-10.26, -1.69, 17.11], [-1.47, 1.65, 18.54], [-2.93, 0.07, 19.0], [-8.79, 2.99, 7.39], [-10.25, 1.49, 7.64], [-8.79, 0.91, 9.21], [-8.79, 3.11, 9.51], [-10.26, 2.59, 11.13], [-8.79, 0.96, 11.42], [-10.26, 0.45, 13.0], [-10.26, 2.65, 13.32], [-8.79, 2.14, 14.9], [-10.25, 0.5, 15.22], [-10.26, 3.81, 16.83], [-8.79, 2.18, 17.15], [-10.2, 1.62, 18.69], [-11.62, -0.12, 19.09], [-7.33, -0.85, 7.39], [-8.79, -2.35, 7.64], [-10.26, 4.75, 9.21], [-7.32, -0.73, 9.51], [-8.79, -1.25, 11.13], [-10.26, 4.8, 11.42], [-11.72, 4.29, 13.0], [-8.79, -1.19, 13.32], [-7.33, -1.71, 14.91], [-11.72, 4.32, 15.23], [-8.78, -0.02, 16.76], [-7.32, -1.69, 17.17], [-8.83, -2.21, 18.75], [-0.05, -0.0, 18.98], [-5.13, 5.57, 32.85], [-0.93, 2.28, 32.85], [-3.19, 0.54, 32.93], [-2.86, 7.31, 32.93], [-3.95, 2.51, 31.26], [-2.1, 5.34, 31.26], [-9.26, -2.79, 30.64], [-1.56, 0.09, 30.63], [-1.17, 2.91, 30.28], [-4.88, 4.94, 30.28], [-3.41, 1.1, 28.76], [-2.64, 6.75, 28.76], [-10.72, 1.05, 28.4], [-3.03, 3.92, 28.4], [-0.64, 1.52, 27.8], [-5.41, 6.33, 27.8], [-3.61, 1.6, 26.12], [-2.45, 6.25, 26.12], [-4.64, 4.31, 26.12], [-1.41, 3.54, 26.12], [-5.36, 6.29, 24.4], [-0.65, 1.59, 24.4], [-10.76, 1.12, 23.84], [-3.04, 3.94, 23.87], [-2.63, 6.86, 23.51], [-3.4, 1.03, 23.54], [-4.81, 4.77, 21.84], [-1.29, 3.04, 21.87], [-9.2, -2.41, 21.23], [-1.49, 0.2, 21.62], [-2.31, 5.63, 21.03], [-3.9, 2.19, 21.07], [-10.26, 3.65, 32.85], [-6.06, 0.36, 32.85], [-8.32, -1.38, 32.93], [-7.99, 5.39, 32.93], [-9.08, 0.59, 31.26], [-7.23, 3.42, 31.26], [-4.13, -0.87, 30.64], [-6.69, -1.83, 30.63], [-6.3, 1.0, 30.28], [-10.01, 3.02, 30.28], [-8.54, -0.82, 28.76], [-7.77, 4.83, 28.76], [-5.59, 2.97, 28.4], [-8.16, 2.01, 28.4], [-5.77, -0.4, 27.8], [-10.54, 4.41, 27.8], [-8.74, -0.32, 26.12], [-7.57, 4.33, 26.12], [-9.76, 2.39, 26.12], [-6.54, 1.62, 26.12], [-10.53, 4.44, 24.45], [-5.76, -0.42, 24.44], [-5.56, 2.91, 23.85], [-8.15, 2.0, 23.84], [-7.79, 4.85, 23.52], [-8.5, -0.85, 23.46], [-10.15, 3.22, 21.94], [-6.23, 0.8, 21.93], [-3.96, -1.04, 21.59], [-6.48, -1.9, 21.22], [-7.16, 3.25, 21.35], [-9.34, 0.76, 21.33]], "relaxed_positions_A": [[-4.4, -0.85, 7.39], [-8.79, 5.33, 7.64], [-7.33, 4.75, 9.21], [-4.39, -0.73, 9.51], [-5.86, -1.25, 11.13], [-7.33, 4.8, 11.42], [-8.79, 4.29, 13.0], [-5.86, -1.19, 13.32], [-7.33, 5.97, 14.9], [-8.79, 4.33, 15.23], [-5.87, 0.0, 16.84], [-4.43, -1.62, 17.13], [-5.92, -2.09, 18.77], [-10.29, 3.75, 19.12], [-5.86, 2.99, 7.39], [-7.32, 1.49, 7.64], [-5.86, 0.91, 9.21], [-5.86, 3.11, 9.51], [-7.33, 2.59, 11.13], [-5.86, 0.96, 11.42], [-7.33, 0.45, 13.0], [-7.33, 2.65, 13.32], [-5.86, 2.14, 14.92], [-7.32, 0.49, 15.24], [-7.34, 3.83, 16.78], [-5.85, 2.2, 17.18], [-7.31, 1.76, 18.7], [-8.71, -0.09, 18.97], [-4.4, 6.83, 7.39], [-5.86, 5.33, 7.64], [-4.4, 4.75, 9.21], [-4.39, 6.95, 9.51], [-5.86, 6.43, 11.13], [-4.39, 4.8, 11.42], [-5.86, 4.29, 13.0], [-5.86, 6.48, 13.32], [-4.4, 5.97, 14.9], [-5.86, 4.33, 15.22], [-2.94, -0.0, 16.78], [-4.4, 6.02, 17.12], [-5.9, 5.6, 18.6], [-7.34, 4.0, 18.95], [-2.93, 2.99, 7.39], [-4.39, 1.49, 7.64], [-2.93, 0.91, 9.21], [-2.93, 3.11, 9.51], [-4.4, 2.59, 11.13], [-2.93, 0.96, 11.42], [-4.4, 0.45, 13.0], [-4.4, 2.65, 13.32], [-2.93, 2.14, 14.91], [-4.4, 0.51, 15.23], [-4.4, 3.84, 16.82], [-2.94, 2.18, 17.15], [-4.36, 1.78, 18.8], [-5.85, 0.11, 19.15], [-11.72, 2.99, 7.39], [-2.93, 5.33, 7.64], [-11.72, 0.91, 9.21], [-11.72, 3.11, 9.51], [-2.93, 6.43, 11.13], [-11.72, 0.96, 11.42], [-2.93, 4.29, 13.0], [-2.93, 6.48, 13.32], [-11.71, 2.12, 14.92], [-2.93, 4.33, 15.23], [-2.93, 7.63, 16.77], [-11.71, 2.13, 17.17], [-2.89, 5.5, 18.76], [-4.47, 4.0, 19.05], [-10.26, -0.85, 7.39], [-1.46, 1.49, 7.64], [-10.26, -2.93, 9.21], [-10.26, -0.73, 9.51], [-1.47, 2.59, 11.13], [-10.26, -2.88, 11.42], [-1.47, 0.45, 13.0], [-1.47, 2.65, 13.32], [-10.25, -1.72, 14.9], [-1.47, 0.49, 15.21], [-11.71, -0.04, 16.82], [-10.25, -1.71, 17.11], [-1.46, 1.64, 18.55], [-2.92, 0.02, 19.04], [-8.79, 2.99, 7.39], [-10.25, 1.49, 7.64], [-8.79, 0.91, 9.21], [-8.79, 3.11, 9.51], [-10.26, 2.59, 11.13], [-8.79, 0.96, 11.42], [-10.26, 0.45, 13.0], [-10.26, 2.65, 13.32], [-8.79, 2.12, 14.91], [-10.25, 0.48, 15.23], [-10.26, 3.79, 16.84], [-8.78, 2.16, 17.16], [-10.2, 1.58, 18.71], [-11.62, -0.13, 19.09], [-7.33, -0.85, 7.39], [-8.79, -2.35, 7.64], [-10.26, 4.75, 9.21], [-7.32, -0.73, 9.51], [-8.79, -1.25, 11.13], [-10.26, 4.8, 11.42], [-11.72, 4.29, 13.0], [-8.79, -1.19, 13.32], [-7.32, -1.72, 14.92], [-11.71, 4.31, 15.23], [-8.78, -0.04, 16.78], [-7.32, -1.7, 17.16], [-8.82, -2.25, 18.74], [-0.07, -0.02, 18.98], [-5.14, 5.49, 32.89], [-0.94, 2.2, 32.89], [-3.2, 0.45, 32.96], [-2.87, 7.23, 32.97], [-3.96, 2.43, 31.3], [-2.12, 5.25, 31.3], [-9.27, -2.88, 30.67], [-1.57, 0.0, 30.67], [-1.18, 2.83, 30.31], [-4.89, 4.86, 30.31], [-3.43, 1.02, 28.8], [-2.65, 6.66, 28.8], [-10.73, 0.96, 28.44], [-3.04, 3.84, 28.44], [-0.65, 1.43, 27.84], [-5.42, 6.25, 27.84], [-3.62, 1.51, 26.16], [-2.46, 6.17, 26.16], [-4.65, 4.23, 26.16], [-1.42, 3.46, 26.15], [-5.39, 6.21, 24.43], [-0.65, 1.51, 24.39], [-10.77, 1.01, 23.86], [-3.04, 3.85, 23.89], [-2.62, 6.75, 23.52], [-3.44, 0.97, 23.55], [-4.84, 4.71, 21.9], [-1.33, 2.95, 21.86], [-9.13, -2.52, 21.23], [-1.49, 0.11, 21.66], [-2.37, 5.53, 21.02], [-3.94, 2.14, 21.08], [-10.27, 3.57, 32.89], [-6.07, 0.28, 32.89], [-8.33, -1.47, 32.96], [-8.0, 5.31, 32.97], [-9.09, 0.51, 31.3], [-7.24, 3.33, 31.3], [-4.14, -0.96, 30.67], [-6.7, -1.91, 30.67], [-6.31, 0.91, 30.31], [-10.02, 2.94, 30.31], [-8.55, -0.9, 28.8], [-7.78, 4.74, 28.8], [-5.6, 2.88, 28.44], [-8.17, 1.92, 28.44], [-5.78, -0.49, 27.84], [-10.55, 4.33, 27.84], [-8.75, -0.41, 26.16], [-7.58, 4.25, 26.16], [-9.78, 2.31, 26.16], [-6.55, 1.54, 26.15], [-10.58, 4.37, 24.5], [-5.78, -0.51, 24.49], [-5.59, 2.87, 23.89], [-8.15, 1.87, 23.88], [-7.88, 4.73, 23.54], [-8.51, -0.93, 23.49], [-10.17, 3.12, 22.01], [-6.25, 0.69, 21.97], [-3.99, -1.12, 21.69], [-6.37, -2.06, 21.1], [-7.16, 3.15, 21.4], [-9.37, 0.66, 21.37]], "largest_force_eV_per_A": 0.052}, "run_times": ["structure search with the learned potential PET-MAD and D3 (176 atoms): 301 s on 16 vCPUs (AMD EPYC).", "r²SCAN+rVV10 relaxation of a slab in our DFT code, 7 runs (64 to 176 atoms): 94 to 666 s each on 16 vCPUs (AMD EPYC, Intel Xeon).", "r²SCAN+rVV10 single point of a slab in our DFT code, 3 runs (176 atoms): 237 to 384 s each on 60 vCPUs (AMD EPYC).", "r²SCAN+rVV10 single point of a slab in our DFT code, 4 runs (64 to 112 atoms): 80 to 245 s each on 16 vCPUs (AMD EPYC, Intel Xeon)."]}